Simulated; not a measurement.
{"formula": "CrPd12Cu6", "space_group": "R-3", "property": "orbital make-up of the electronic states", "method": {"name": "r²SCAN, with Löwdin's projections of the states", "program": "our DFT code", "known_error": "In our tests on 61 crystals, our DFT code and VASP agreed within 0.05 eV on a centre and 1 point on a share nine times in ten, but another choice of orbitals often changes a share by 10 to 60% of itself, and typically moves a centre by 0.1 eV, or by 0.3 for an early metal's d and 0.7 for a metal's p."}, "notes": ["Our DFT code projects the states on free atoms' orbitals, made orthogonal by Löwdin's method, and our own script averages over energy, so counts and shares are approximate.", "A shell's centre is the mean energy of the middle 80% of its filled states, over all its element's atoms, and its marks are the means around their 10% and 90% points. Its count includes its share of the bonds, so a formally empty shell has one too.", "Energies are from the Fermi level, and states are counted down to −12 eV, or −17 for Cr 3d. A shell may have gaps between its marks, so its centre is a mean and needn't be a level. Weight in a distant band can pull a mark far out, and the centre too.", "Densities of states are of both spins, and are converged to about 5%, except beside narrow peaks and in dips. Those at the Fermi level are averaged over about 0.1 eV, so beside a steep edge they take in its tail.", "The rest of the states lies in shells that aren't named, such as most elements' outer s, or in no orbital, as between the atoms. Most metals' empty p shells aren't projected on, so their neighbours' counts and shares take in part of that weight.", "The remaining notes are on the crystal's structure and ground state.", "r²SCAN puts the magnetic metals Cr, Fe and Co too low in energy beside many of their compounds, so one that has been made can seem unstable, most of all where that element is among its competing phases.", "r²SCAN can give a metal moments that are too large, or that the real one lacks, and can choose the wrong order."], "values": {"filled_shells": {"Cr 3d": {"electrons_per_atom": 4.8, "centre_eV": -1.77, "lower_mark_eV": -4.4, "upper_mark_eV": -0.2}, "Pd 4d": {"electrons_per_atom": 9.4, "centre_eV": -2.66, "lower_mark_eV": -4.7, "upper_mark_eV": -0.6}, "Cu 3d": {"electrons_per_atom": 9.8, "centre_eV": -2.09, "lower_mark_eV": -3.7, "upper_mark_eV": -0.8}}, "states_at_the_fermi_level_per_eV_per_atom": 1.03, "mean_states_per_eV_per_atom_in_ranges_from_the_fermi_level": {"−1.5 to 0 eV": 1.83, "−0.3 to 0 eV": 1.2, "0 to 0.3 eV": 0.52, "0 to 1.5 eV": 0.34}, "shares_at_the_fermi_level_percent": {"Pd 4d": 72, "Cr 3d": 11, "Cu 3d": 9, "the rest": 8}, "states_at_the_fermi_level_per_eV_per_atom_of_its_element": {"Cr 3d": 2.19, "Pd 4d": 1.16, "Cu 3d": 0.31}}, "structure": {"cell": {"a": 11.75, "c": 6.627}, "sites": [["Cr", "3a", 0, 0, 0], ["Pd", "18f", 0.0144, 0.1414, 0.6656], ["Pd", "18f", 0.0671, 0.5609, 0.6709], ["Cu", "18f", 0.0346, 0.2808, 0.3292]], "relaxed_in": "r²SCAN", "starting_structure": "a calculated one from the Alexandria database"}, "ground_state": {"method": "r²SCAN", "program": "our DFT code", "energy_above_hull_meV_per_atom": 27, "magnetic_order": "antiferromagnetic"}, "notes_on_the_results": {"notes": ["Within 1.5 eV of the Fermi level the density of states, per eV and atom and averaged over about 0.1 eV, is highest (2.48) at the lower end of that range. Within 1.5 eV of the Fermi level it is lowest (0.18) at +1.45 eV."]}, "run_times": {"this_property": ["Our DFT code, r²SCAN single point with density of states (38 atoms, 5×5×5 k-mesh, 8×8×8 k-mesh for the density of states, spin-polarised): 14 min on 16 vCPUs (Intel Xeon)."]}}